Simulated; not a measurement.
{"formula": "NiAuZn6", "space_group": "C2/m", "property": "Bader charges", "method": {"name": "r²SCAN, with Bader's analysis of the density", "program": "our DFT code", "known_error": "In our tests on over 100 crystals, our DFT code's and VASP's mean charges of an element differed by 0.01 e in the median, and by about 0.3 e at most, in perchlorates, where our DFT code's match a calculation with all the electrons."}, "notes": ["Sites are numbered by element in the order of the structure's list, and are given only where an element's atoms differ by 0.05 e or more.", "A Bader charge is not an oxidation state: in a salt it's usually smaller, and in an alloy it also counts how the atoms share the space.", "Our own script averages the atoms' charges, and gives any maximum of the density on a bond between two like atoms of a non-metal or metalloid to those atoms.", "Electrons between the atoms, as in an electride, count as an atom's unless the density has a maximum there.", "The values leave out spin–orbit coupling."], "structure": {"cell": {"a": 11.774, "b": 4.356, "c": 4.773, "beta": 113.08}, "sites": [["Ni", "2a", 0, 0, 0], ["Au", "2d", 0, 0.5, 0.5], ["Zn", "4i", 0.1306, 0, 0.7079], ["Zn", "4i", 0.2373, 0, 0.3218], ["Zn", "4i", 0.3802, 0, 0.9067]], "relaxed_in": "r²SCAN", "starting_structure": "a calculated one from the Alexandria database"}, "values": {"mean_charges_e": {"Ni": -0.25, "Au": -0.79, "Zn": 0.17}, "charges_of_unlike_sites_e": {"Zn1": 0.23, "Zn2": 0.08, "Zn3": 0.21}, "mean_basin_volumes_Å3": {"Ni": 13.4, "Au": 20.5, "Zn": 13.1}}, "ground_state": {"method": "r²SCAN", "program": "our DFT code", "energy_above_hull_meV_per_atom": 88, "magnetic_order": "none"}, "run_times": {"this_property": ["Our DFT code, r²SCAN single point with Bader charges (8 atoms, 864 k-points): 14 s on 16 vCPUs (Intel Xeon)."]}}